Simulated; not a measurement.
{"formula": "La7ReCl12", "space_group": "R-3", "property": "relaxed structure and formation energy", "method": {"name": "r²SCAN+rVV10", "program": "dft", "known_error": "On compounds with a large volume per atom in our tests, it missed measured formation enthalpies by 0.06 eV per atom and volumes by 1.7% on average. Its competing phases and elements may have used any of our builds. Put on one zero, their energies agreed within 0.13 meV per atom in nine of ten, but about one magnetic run in fifty ended in another state."}, "notes": ["A learned potential took the relaxation's first steps, and DFT finished it. No distortion of lower symmetry was looked for, except any that an order of spins or orbitals brings, so the crystal may be unstable against one.", "The values with spin–orbit coupling rest on a further run, with no atom moved and the spins started along c. All the others leave it out.", "In our tests the cohesive energies of 22 transition metals missed by 0.4 eV per atom on average, and a compound carries its elements' errors in proportion.", "A label such as La1 counts that element's sites, in the structure's order.", "The formation energy is relative to double hcp La, hcp Re and Cl₂ molecules.", "Our list of phases has no other structure of this formula, so none was compared.", "Its gap is called direct or indirect in the zone of the magnetic cell, which is twice as large as the crystal's primitive cell and folds its bands.", "r²SCAN+rVV10 can choose the wrong magnetic order, or give one to a crystal that really has none."], "caution": "Some of these results are doubtful; see the notes after them.", "values": {"formation_energy_eV_per_atom": -2.248, "energy_above_hull_meV_per_atom": 66, "cohesive_energy_eV_per_atom": 4.92, "band_gap_eV": 0.34, "gap_is_direct": false, "least_direct_gap_eV": 0.38, "density_g_per_cm3": 4.0, "volume_Å3_per_atom": 32.88, "magnetic_order": "antiferromagnetic", "kind_of_order_is_decided_in_this_method": true, "net_moment_μB_per_formula_unit": 0.0, "formation_energy_with_spin_orbit_eV_per_atom": -2.243, "band_gap_with_spin_orbit_eV": 0.35, "dimensions_of_bonding": 3, "is_polar": false, "nearest_neighbours_Å": {"La–Re": 2.81, "La–Cl": 2.85}, "neighbours": {"La1": "6 Cl at 2.85 Å [LaCl₆ octahedron]", "La2": "1 Re at 2.81 Å and 5 Cl at 2.87 to 3.04 Å", "Re": "6 La at 2.81 Å [octahedron]", "Cl1": "3 La (1 at 2.87, 1 at 2.92 and 1 at 3.03 Å)", "Cl2": "3 La (1 at 2.85, 1 at 2.97 and 1 at 3.04 Å)"}, "shortest_distances_of_other_pairs_Å": {"La–La": 3.97}, "lowest_mixture_of_other_formulas": [{"formula": "LaCl3", "space_group": "P6_3/m", "share_of_atoms": 0.5, "formation_energy_eV_per_atom": -2.871, "structure_is_from": "the Materials Project"}, {"formula": "LaCl", "space_group": "P6_3/mmc", "share_of_atoms": 0.45, "formation_energy_eV_per_atom": -1.954, "structure_is_by_analogy": true}, {"formula": "Re", "share_of_atoms": 0.05}], "energy_above_that_mixture_meV_per_atom": 66}, "structure": {"cell": {"a": 15.018, "c": 10.101}, "sites": [["La", "3a", 0, 0, 0], ["La", "18f", 0.0331, 0.1672, 0.3401], ["Re", "3b", 0, 0, 0.5], ["Cl", "18f", 0.0248, 0.5697, 0.1644], ["Cl", "18f", 0.0379, 0.1744, 0.8456]], "relaxed_in": "r²SCAN+rVV10", "before_relaxation": {"source": "a calculated one from the Alexandria database", "space_group": "R-3", "cell": {"a": 15.157, "c": 10.792}, "sites": [["La", "3a", 0, 0, 0], ["La", "18f", 0.0327, 0.168, 0.3528], ["Re", "3b", 0, 0, 0.5], ["Cl", "18f", 0.025, 0.5728, 0.156], ["Cl", "18f", 0.0339, 0.1577, 0.8327]]}}, "notes_on_the_results": {"notes": ["The hull is built from a list of measured and predicted phases of these elements, in the same method. Most of those were relaxed by a learned potential and then loosely by DFT, which in a few left the potential's cell as it was. Unlike the crystal, the competing phases and elements weren't searched for opposed orders of spins that no one atom holds, which could lower some of them.", "Through its 6 Cl, La1 shares edges with 6 La. Through its 5 Cl, La2 shares edges with 2 La, and corners with 6 La (La–Cl–La 83 to 169°). That count leaves out Re.", "Each spin is spread over several atoms or lies between them. The spin density's absolute value adds up to 2.56 μB per formula unit, and the moments within atomic spheres, without their signs, to 0.69. The state that counts as parallel spins has a net moment of 2.00 μB per formula unit, though part of that state's own spin density is opposed, so that its absolute value adds up to 2.81.", "In r²SCAN+rVV10, a gap as narrow as this crystal's is often half the real one, or less."]}, "run_times": {"relaxation_and_ground_state": ["The learned potential PET-MAD, first guess at the structure, which DFT may not use (20 atoms): 16 s on 4 vCPUs (AMD EPYC).", "r²SCAN+rVV10 single point, 15 runs: from 10 s (20 atoms, 3×3×3 k-mesh, spin-polarised, light settings) to 57 s (40 atoms, 16 k-points, spin-polarised, light settings) on 16 vCPUs, summing to 7.3 min.", "r²SCAN+rVV10 single point (20 atoms, 3×3×3 k-mesh, light settings): 12 s on 4 vCPUs (Intel Xeon).", "r²SCAN+rVV10 relaxation, 3 runs (20 atoms): from 18 s (4×4×4 k-mesh, 2 steps) to 58 s (3×3×3 k-mesh, spin-polarised, 9 steps) on 16 vCPUs (Intel Xeon), summing to 97 s.", "r²SCAN+rVV10 single point, 16 runs (spin-polarised): from 15 s (20 atoms, 2×2×2 k-mesh, light settings) to 21 min (40 atoms, 4 k-points, light settings) on 4 vCPUs (Intel Xeon), summing to 72 min.", "r²SCAN+rVV10 single point, 4 runs (40 atoms, spin-polarised): from 65 s (81 k-points) to 4.9 min (32 k-points) on 16 vCPUs (Intel Xeon), summing to 9.8 min.", "r²SCAN+rVV10 single point with band energies, 4 runs (40 atoms, spin-polarised): from 70 s (32 k-points, bands at 19 k-points) to 3.3 min (32 k-points, bands at 45 k-points) on 16 vCPUs (Intel Xeon), summing to 8.3 min.", "r²SCAN+rVV10+SOC single point with band energies (40 atoms, 3×3×3 k-mesh, bands at 11 k-points): 50 min on 16 vCPUs (Intel Xeon).", "Together these used 25 vCPU-hours."]}}